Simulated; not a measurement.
{"formula": "Bi2Te2O5(TeO3)2", "space_group": "P2_1/c", "property": "point defect", "of": {"defect": "interstitial H"}, "method": {"name": "DD-RSH-CAM supercell at one k-point, with the atoms held where r²SCAN left them after a search in PBEsol, and corrected for its size", "program": "VASP 6.6.1, with our DFT code for the band gap and the permittivities, and pydefect 0.10.1 for the correction", "known_error": "Hydrogen's levels were 0.13 eV from measured ones on average in eight semiconductors, though in wide gaps it came out deep where a shallow state is also seen."}, "notes": ["Charges from +1 to −1 were calculated, in a supercell of 136 atoms whose images lie 10.7 Å apart. There, at one mean-value k-point, away from Γ, VASP relaxed ten defect structures with PBEsol, and then, with r²SCAN, the best at each charge that the defect held. A relaxation stops, often at its first step in the second functional, once it is predicted to gain under 4 meV more in the first or 8 meV in the second, and that gain is counted. One that runs out of steps may have up to 50 meV left. The size correction (after Kumagai and Oba) uses a static permittivity of 25 to 30 by axis.", "VASP then ran DD-RSH-CAM on four of the defect's structures and on the perfect cell, with the atoms held. Those are the states that were stable in r²SCAN or might become so, and the hybrid hasn't tested any other charge. The valence-band top is the perfect cell's highest level, moved by r²SCAN's step from its k-point to the true top, and the gap of 4.8 eV is DD-RSH-CAM's by our DFT code. These values leave out spin–orbit coupling, which narrows the ground state's gap by 0.27 eV. DD-RSH-CAM's share of exact exchange falls from 100% at short range to 20% at long range, which is the inverse of the crystal's electronic permittivity, and is half way between at 0.4 Å.", "Only its likeliest places were calculated, so a lower one may have been missed. Only the nearest neighbours are listed, so longer bonds may be left out.", "In our tests on nine oxides of Zn, Cd or main-group metals, DD-RSH-CAM's gap was always wider than the measured one, by 0.7 eV on average. So this gap may be too wide, and levels may lie nearer one edge or both than is given.", "The remaining notes are on the crystal's structure and ground state.", "Without spin–orbit coupling, the gap in r²SCAN of a compound of Pb, Bi or Po can be far wider than the real one, as it is in PbTe and Bi₂Te₃.", "With spin–orbit coupling a gap in r²SCAN is usually too narrow, so it needn't be nearer the real one than the gap without."], "caution": "Some of these results are doubtful; see the notes after them.", "structure": {"cell": {"a": 7.019, "b": 8.015, "c": 19.64, "beta": 105.76}, "sites": [["Bi", "4e", 0.143, 0.1183, 0.0778], ["Bi", "4e", 0.347, 0.6106, 0.915], ["Te", "4e", 0.0351, 0.1643, 0.2542], ["Te", "4e", 0.1827, 0.6431, 0.0722], ["Te", "4e", 0.3395, 0.1197, 0.926], ["Te", "4e", 0.4874, 0.0846, 0.7424], ["O", "4e", 0.0571, 0.6762, 0.9702], ["O", "4e", 0.0637, 0.6466, 0.3444], ["O", "4e", 0.0991, 0.0717, 0.958], ["O", "4e", 0.2062, 0.5226, 0.7666], ["O", "4e", 0.2077, 0.154, 0.7493], ["O", "4e", 0.2439, 0.169, 0.3925], ["O", "4e", 0.321, 0.6544, 0.5836], ["O", "4e", 0.3673, 0.519, 0.0373], ["O", "4e", 0.3856, 0.6033, 0.1885], ["O", "4e", 0.4616, 0.1724, 0.0218], ["O", "4e", 0.4765, 0.224, 0.6649]], "relaxed_in": "r²SCAN", "starting_structure": "a measured one from the Crystallography Open Database"}, "values": {"host_band_gap_eV": 4.83, "stable_charges": [1, -1], "transition_levels": [{"charges": "+1/-1", "above_valence_band_eV": 3.65, "below_conduction_band_eV": 1.17}]}, "ground_state": {"method": "r²SCAN", "program": "our DFT code", "energy_above_hull_meV_per_atom": 0, "magnetic_order": "none"}, "notes_on_the_results": {"notes": ["As the Fermi level rises through the gap, the defect's charge goes from +1 to −1. (+1/−1) lies 3.65 eV above the valence-band top and 1.17 eV below the conduction-band bottom. It takes more than one electron at once (negative U), and there the charge 0 lies 0.44 eV higher.", "Counting from the valence-band top, the study from r²SCAN's energies, in HSE06's gap of 4.1 eV, has (+1/−1) at 2.98 eV. That puts (+1/−1) 1.09 eV below HSE06's conduction-band bottom.", "At a charge of +1, it has 1 O at 0.97 Å. At a charge of −1, it has 1 Te at 1.77 Å.", "At a charge of 0, DD-RSH-CAM leaves a force of 0.9 eV/Å, net of any in the perfect cell, on an atom of a localised state that misses being stable by 0.44 eV, so that state might gain up to some tenths of an eV by relaxing.", "The remaining notes are on the crystal's structure and ground state.", "The ground state's band edges weren't searched for again with spin–orbit coupling, so its gap with that may be too wide."]}, "run_times": {"this_property": ["Our DFT code, r²SCAN DFPT permittivity and Born charges with their ground state (68 atoms, 12 k-points, further k-points of its own for the field's response): 1.8 min on 16 vCPUs (AMD EPYC).", "Our DFT code, RPA@r²SCAN dielectric matrix at one q-point with its ground state (68 atoms, 2 k-points, 4,436 empty bands, 100 eV screening cutoff): 16 min on 16 vCPUs (AMD EPYC).", "Our DFT code, DD-RSH-CAM single point (68 atoms, 4 k-points): 4.4 min on 32 vCPUs (AMD EPYC).", "Our DFT code, DD-RSH-CAM's screened stand-in single point with band energies (68 atoms, 4 k-points, bands at 3 k-points): 8.0 min on 32 vCPUs (AMD EPYC).", "Our DFT code, r²SCAN single point (68 atoms, 12 k-points): 15 s on 16 vCPUs (AMD EPYC).", "Our DFT code, HSE06 single point with band energies (68 atoms, 4 k-points, bands at 3 k-points): 6.6 min on 32 vCPUs (AMD EPYC).", "Our DFT code, r²SCAN single point with band energies (68 atoms, 24 k-points, bands at 4 k-points): 29 s on 16 vCPUs (AMD EPYC).", "Our DFT code, r²SCAN DFPT Γ-point phonons, permittivity and Born charges with their ground state (68 atoms, 12 k-points, further k-points of its own for the field's response): 11 min on 16 vCPUs (AMD EPYC).", "Our DFT code, r²SCAN DFPT Γ-point phonons with their ground state (68 atoms, 40 k-points): 42 min on 16 vCPUs (AMD EPYC).", "pydefect, finite-size charge corrections, 19 runs: 2 to 7 s each on 4 vCPUs, summing to 75 s.", "Its runs, timed or not, include those on the perfect crystal, and the semilocal search for the defect's structures."]}}